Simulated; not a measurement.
{"formula": "VP3O9", "space_group": "Cc", "property": "spontaneous polarisation and its reversal", "method": {"name": "r²SCAN+U (U = 1 eV on V), by the Berry phase along a path from a relaxed non-polar structure, at 0 K", "program": "The DFT code, with our own scripts for that structure, the path, the branch and the barrier", "known_error": "In our tests on 22 ferroelectric phases, the polarisation at 0 K was typically 28% from the one measured at finite temperature and usually too high, by half or more in all five with barriers under 5 meV per atom. At worst it was 6.6 times the measured one in SrBi₂Ta₂O₉ and 3.5 times in Sn₂P₂S₆, or 1.9 and 2.3 times other published values, which we took up only after seeing those misses. No measurement tests the barrier or the field."}, "notes": ["The reference is the top of the path. Another route could be easier.", "References were sought only in the crystal's primitive cell. An antipolar order that needs a larger cell wasn't tried, and could lie far lower, even below the crystal.", "The remaining notes are on the crystal's structure and ground state.", "In our tests on oxides, the gap in r²SCAN with a U missed measured ones by 0.5 eV on average, and was about as often too wide as too narrow.", "r²SCAN+U can choose the wrong magnetic order, or give one to a crystal that really has none."], "caution": "Some of these results are doubtful; see the notes after them.", "values": {"spontaneous_polarisation_μC_per_cm2": 0, "switching_barrier_upper_bound_meV_per_atom": 2.3, "polar_well_depth_upper_bound_meV_per_atom": null, "ideal_switching_field_upper_bound_MV_per_cm": null, "reference_band_gap_eV": 1.65, "reference_energy_above_the_crystal_meV_per_atom": null, "reference_structure": {"space_group": "P-1", "cell": {"a": 9.463, "b": 10.668, "c": 11.684, "alpha": 113.64, "beta": 110.04, "gamma": 97.86}, "sites": [["V", "1a", 0, 0, 0], ["V", "1c", 0, 0.5, 0], ["V", "2i", 0.3393, 0.3257, 0.6692], ["V", "2i", 0.3386, 0.8168, 0.6606], ["P", "2i", 0.0342, 0.8535, 0.4388], ["P", "2i", 0.0856, 0.7398, 0.7779], ["P", "2i", 0.0953, 0.8556, 0.198], ["P", "2i", 0.2358, 0.4671, 0.4576], ["P", "2i", 0.2677, 0.576, 0.8951], ["P", "2i", 0.2946, 0.4894, 0.2312], ["P", "2i", 0.36, 0.2099, 0.1097], ["P", "2i", 0.3987, 0.078, 0.4332], ["P", "2i", 0.446, 0.1673, 0.8726], ["O", "1b", 0, 0, 0.5], ["O", "1f", 0.5, 0, 0.5], ["O", "2i", 0.013, 0.9437, 0.1436], ["O", "2i", 0.025, 0.8372, 0.2955], ["O", "2i", 0.0419, 0.8158, 0.8919], ["O", "2i", 0.0684, 0.347, 0.3657], ["O", "2i", 0.086, 0.7115, 0.0965], ["O", "2i", 0.0976, 0.2679, 0.5946], ["O", "2i", 0.1291, 0.4943, 0.1717], ["O", "2i", 0.1453, 0.6112, 0.7893], ["O", "2i", 0.1829, 0.4963, 0.9438], ["O", "2i", 0.1985, 0.8296, 0.7562], ["O", "2i", 0.1998, 0.8722, 0.5289], ["O", "2i", 0.2134, 0.6113, 0.515], ["O", "2i", 0.2339, 0.1019, 0.1016], ["O", "2i", 0.2786, 0.942, 0.2888], ["O", "2i", 0.3071, 0.1398, 0.5112], ["O", "2i", 0.3096, 0.3494, 0.1231], ["O", "2i", 0.3161, 0.4532, 0.3552], ["O", "2i", 0.3323, 0.4243, 0.5574], ["O", "2i", 0.3558, 0.1522, 0.9607], ["O", "2i", 0.363, 0.2343, 0.7914], ["O", "2i", 0.3669, 0.5062, 0.8302], ["O", "2i", 0.377, 0.734, 0.0182], ["O", "2i", 0.4228, 0.6187, 0.2737], ["O", "2i", 0.4605, 0.0238, 0.7955], ["O", "2i", 0.4752, 0.7496, 0.784], ["O", "2i", 0.4993, 0.1798, 0.4134]]}}, "structure": {"cell": {"a": 13.242, "b": 19.169, "c": 9.473, "beta": 127.19}, "sites": [["V", "4a", 0, 0.0796, 0], ["V", "4a", 0.0034, 0.4116, 0.0035], ["V", "4a", 0.4812, 0.2553, 0.9666], ["P", "4a", 0.1287, 0.1958, 0.303], ["P", "4a", 0.1294, 0.1365, 0.8091], ["P", "4a", 0.146, 0.4728, 0.8382], ["P", "4a", 0.2253, 0.3552, 0.7098], ["P", "4a", 0.2529, 0.3135, 0.2546], ["P", "4a", 0.2653, 0.0197, 0.7743], ["P", "4a", 0.348, 0.1369, 0.6541], ["P", "4a", 0.3522, 0.1978, 0.1529], ["P", "4a", 0.3651, 0.4691, 0.6807], ["O", "4a", 0.0179, 0.214, 0.2987], ["O", "4a", 0.0283, 0.1094, 0.818], ["O", "4a", 0.0476, 0.4644, 0.8666], ["O", "4a", 0.0914, 0.1703, 0.6419], ["O", "4a", 0.0987, 0.163, 0.1381], ["O", "4a", 0.1295, 0.4695, 0.2211], ["O", "4a", 0.1288, 0.3086, 0.5641], ["O", "4a", 0.1343, 0.3374, 0.083], ["O", "4a", 0.1534, 0.0183, 0.1232], ["O", "4a", 0.1548, 0.4007, 0.7652], ["O", "4a", 0.22, 0.2609, 0.3525], ["O", "4a", 0.2177, 0.1445, 0.4625], ["O", "4a", 0.2171, 0.1897, 0.9669], ["O", "4a", 0.2282, 0.076, 0.8579], ["O", "4a", 0.2639, 0.4083, 0.6202], ["O", "4a", 0.2824, 0.4761, 0.0251], ["O", "4a", 0.3285, 0.0616, 0.7017], ["O", "4a", 0.3343, 0.2702, 0.2151], ["O", "4a", 0.3403, 0.3667, 0.3878], ["O", "4a", 0.34, 0.324, 0.873], ["O", "4a", 0.3565, 0.1887, 0.7781], ["O", "4a", 0.3678, 0.0209, 0.4307], ["O", "4a", 0.374, 0.1422, 0.278], ["O", "4a", 0.3978, 0.499, 0.8497], ["O", "4a", 0.4524, 0.2095, 0.1293], ["O", "4a", 0.4557, 0.1355, 0.6435], ["O", "4a", 0.4736, 0.4459, 0.6845]], "relaxed_in": "r²SCAN+U (U = 1 eV on V)", "starting_structure": "a measured one from the Crystallography Open Database"}, "ground_state": {"method": "r²SCAN+U", "program": "dft", "energy_above_hull_meV_per_atom": 0, "magnetic_order": "ferromagnetic", "kind_of_order_is_decided_in_this_method": false}, "notes_on_the_results": {"notes": ["Those differ slightly, which adds to the error of any difference between the runs, and can by itself fail a check.", "The polarisation is under 0.3 μC/cm², which the calculation doesn't resolve, and is given as 0. The polarisation is the change from the reference, a non-polar structure halfway to the reversed crystal, on the one branch that the Berry phase follows over 7 points of a path from there to the crystal, which are interpolated and not relaxed. It is the charge that this route carries, and one that moves other atoms, or turns whole molecules, can give another size or the opposite sign.", "Relaxed with its symmetry held, the reference came out 2.3 meV per atom above the crystal. It is given with its own axes, origin and order of sites.", "No switching field is given, since the polarisation is under 1 μC/cm².", "The path has a gap at every point that was calculated.", "Another reference, in space group C2/c, lies 9.3 meV per atom above the crystal. Its unrelaxed path's barrier is 9.3 meV per atom. It gives the same polarisation.", "With a U this crystal's electrons have several states, which weren't searched again in the reference. That could therefore lie lower, so its energy, the well's depth and the field aren't given as values. Where a reference slides back into the crystal, it is relaxed again from a symmetric filling of the orbitals, which can leave it tens of meV per atom too high.", "The remaining notes are on the crystal's structure and ground state.", "The magnetic order is undecided, since the lowest states are too close to rank with confidence."]}, "run_times": {"this_property": ["r²SCAN+U relaxation, 2 runs (78 atoms, 12 k-points, spin-polarised): 2.7 min (8 steps) and 4.4 min (15 steps) on 16 vCPUs (AMD EPYC).", "r²SCAN+U single point, 2 runs (78 atoms, spin-polarised): 3.4 min (40 k-points) and 4.2 min (48 k-points) on 16 vCPUs (AMD EPYC).", "r²SCAN+U single point with band energies, 5 runs (78 atoms, spin-polarised): from 4.1 min (40 k-points, bands at 9 k-points) to 6.1 min (48 k-points, bands at 37 k-points) on 16 vCPUs (AMD EPYC), summing to 25 min.", "r²SCAN+U single point with Berry-phase polarisation, 8 runs (78 atoms, 3×3×3 k-mesh, spin-polarised): 14 to 26 min each on 16 vCPUs (AMD EPYC), summing to 2.5 h.", "r²SCAN+U single point with Berry-phase polarisation, 5 runs (78 atoms, 3×3×3 k-mesh, spin-polarised): 79 s to 3.2 min each on 16 vCPUs (AMD EPYC), summing to 11 min.", "Together these used 54 vCPU-hours."]}}